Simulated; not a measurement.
{"formula": "CaLaZn2", "space_group": "Fm-3m", "property": "plasma frequency and Fermi velocity", "method": {"name": "r²SCAN", "program": "The DFT code and BoltzTraP2 26.3.1", "known_error": "In our tests on 28 metals, its plasma frequencies missed the measured ones by 13% in the median and were mostly too high, most of all in the magnets Fe and FeSn, at 1.7 and 2.6 times the measured."}, "notes": ["BoltzTraP2 interpolated the bands from 73 irreducible k-points. The sums over the Fermi surface are at 300 K, without spin–orbit coupling. The plasma frequency is Drude's, unscreened. All electrons are taken to have one mean free path λ, which isn't calculated. Correlations that make electrons heavier are left out."], "structure": {"cell": {"a": 7.41}, "sites": [["Ca", "4a", 0, 0, 0], ["La", "4b", 0.5, 0.5, 0.5], ["Zn", "8c", 0.25, 0.25, 0.25]], "relaxed_in": "r²SCAN", "starting_structure": "a calculated one from the Materials Project"}, "values": {"plasma_frequency_eV": 4.62, "rms_fermi_velocity_1e5_m_per_s": 5.39, "resistivity_times_mean_free_path_1e-16_ohm_m2": 13.3}, "ground_state": {"method": "r²SCAN", "program": "dft", "energy_above_hull_meV_per_atom": 0, "magnetic_order": "none"}, "notes_on_the_results": {"notes": ["On their own k-mesh, these sums have 0.72 states per eV and atom at the Fermi level."]}, "run_times": {"this_property": ["r²SCAN single point with band energies, 3 runs (4 atoms, 432 k-points): from 7 s (bands at 35 k-points) to 22 s (bands at 320 k-points) on 4 vCPUs (AMD EPYC), summing to 37 s.", "BoltzTraP2, band interpolation and Boltzmann transport, 2 runs (4 atoms, 3 bands): 5 s (73 irreducible k-points) and 6 s (35 irreducible k-points) on 4 vCPUs (AMD EPYC).", "Together these used 3.2 vCPU-minutes."]}}